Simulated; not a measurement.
{"material": "amorphous Ta₀.₈Si₀.₂O₁.₄₆N₀.₆₃ on Si", "family": "amorphous insulators on silicon, germanium and other cubic channels", "design": {"channel": "Si", "host": "Ta", "guest": "Si", "share": 0.2, "nitrogen": 0.3}, "what": "one periodic stack of amorphous Ta₀.₈Si₀.₂O₁.₄₆N₀.₆₃ and Si(001), with two interfaces", "formula": "Ta28N26O61Si95", "method": "A stack is periodic, with two abrupt interfaces on Si(001), and has no native oxide, interlayer, hydrogen or fixed charge. The insulator has just enough extra anions to take the electrons of the faces' cut bonds. The insulator was melted and quenched between the faces by the learned potential PET-MAD, with every mass set to 25 u, under restraints that keep the channel whole, its back bonds free of anions, the anions apart and the film unpolarised. Then r²SCAN relaxed it for up to about eight steps at one k-point, with the channel's inner planes held, and lined up the two sides by the potentials at their atoms. The insulator's edges are medians over 6 cells of the glass alone, which PET-MAD quenched and r²SCAN relaxed. They are from PBE0 with 1/ε∞ of exact exchange, in one snapshot of PET-MAD's zero-point and 300 K vibrations. The channel's edges are HSE06's at r²SCAN's lattice, with the valence edge raised as spin–orbit coupling raises r²SCAN's. The code is our DFT code, but for the channel's lattice and spin–orbit shift and the glass's ε∞, which are VASP's.", "check_against_measurements": {"summary": "This method failed its check, against internal photoemission from one group on 12 channels and photoemission from seven groups on silicon. Between channels, a change in the insulator's conduction edge over the channel's valence edge was 0.68 eV off (root mean square), where 0.5 was allowed and predicting no change gives 0.70. A change of insulator was 0.69 eV off for electrons, against 0.64, and 0.87 for holes, against 0.92. Without silica, both were about twice as far off as predicting no change. Against internal photoemission, the conduction edges of insulators other than silica lay 0.5 eV too low on silicon, on average, and 0.5 eV too high on germanium. Barriers for holes were 0.7 eV too high on average, and Al₂O₃'s and HfO₂'s on silicon 0.9 to 2.3 eV too high. Nine of the alloy channels weren't compared, SiGe among them. The channel's gap, which the barrier for electrons subtracts, is unchecked, as are the density, the permittivity and the bonds.", "properties": {}}, "caveats": ["The potential feels no long-range field, and it sets where the ions near the interface end up, and so the interface's dipole. Melting eight pairs again in r²SCAN moved their mean barriers by up to 0.7 eV, and the standard errors leave that out.", "A stack has a gap if r²SCAN gives it over 0.3 eV at its one k-point. The others are averaged in, and the mean is unsound if they are the majority.", "By our own rule, a cell is partly crystallised if its cations' strongest Bragg peak is over half a perfect crystal's. Glassy ones have 0.15 to 0.4 of it, and some lie between.", "The hybrid's gaps of these glasses can miss those of real films by about 2 eV either way. Silica's is 9.9 eV against a measured 8.9 (Afanas'ev and Stesmans, 2000)."], "against_photoemission": "This very pair wasn't compared. In the check's Ta₂O₅ on Si, the barrier for holes is 0.53 eV above one group's measured value. Nitrogen moves the valence edge, and this design may miss by another amount.", "this_stack": {"electron_barrier_ev": 0.481, "hole_barrier_ev": 2.529, "r2scan_gap_at_one_k_point_ev": 0.786}, "mean_of_all_stacks": {"electron_barrier_ev": 0.299, "hole_barrier_ev": 2.713, "percent_with_a_gap": 70.0}, "partly_crystallised": false, "strongest_bragg_peak_of_the_cations": 0.24, "mean_atom_of_the_channel_faces": {"bonds_to_insulator_anions": 2.0, "bonds_to_insulator_cations": 0.0, "bonds_along_the_face": 0.0, "share_with_under_four_bonds": 0.0}, "largest_force_left_ev_angstrom": 0.034, "quench_ps": 13.8, "structure_from_learned_potential": {"lattice_angstrom": [[10.88, 0.0, 0.0], [0.0, 10.88, 0.0], [0.0, 0.0, 30.25]], "sites_fractional": [["Si", 0.0215, 0.0007, 0.4456], ["Si", 0.2222, 0.2068, 0.4505], ["Si", 0.9763, 0.4732, 0.4512], ["Si", 0.2794, 0.7901, 0.4517], ["Si", 0.4871, 0.9643, 0.4528], ["Si", 0.7697, 0.2651, 0.4536], ["Si", 0.5031, 0.5038, 0.4527], ["Si", 0.7212, 0.6991, 0.4516], ["Si", 0.123, 0.3647, 0.408], ["Si", 0.3785, 0.1125, 0.4072], ["Si", 0.1396, 0.8771, 0.3995], ["Si", 0.3685, 0.6243, 0.4088], ["Si", 0.6213, 0.3677, 0.4078], ["Si", 0.8723, 0.1188, 0.4074], ["Si", 0.6252, 0.8588, 0.4073], ["Si", 0.8747, 0.6152, 0.4048], ["Si", 0.9957, 0.2461, 0.3608], ["Si", 0.256, 0.0047, 0.3568], ["Si", 0.0005, 0.7486, 0.3606], ["Si", 0.2463, 0.497, 0.3625], ["Si", 0.4974, 0.2457, 0.3617], ["Si", 0.747, 0.9939, 0.3622], ["Si", 0.4961, 0.7428, 0.3608], ["Si", 0.7447, 0.4947, 0.3602], ["Si", 0.125, 0.125, 0.3147], ["Si", 0.375, 0.375, 0.3147], ["Si", 0.125, 0.625, 0.3147], ["Si", 0.375, 0.875, 0.3147], ["Si", 0.625, 0.125, 0.3147], ["Si", 0.875, 0.375, 0.3147], ["Si", 0.625, 0.625, 0.3147], ["Si", 0.875, 0.875, 0.3147], ["Si", 0.0, 0.0, 0.2697], ["Si", 0.25, 0.25, 0.2697], ["Si", 0.0, 0.5, 0.2697], ["Si", 0.25, 0.75, 0.2697], ["Si", 0.5, 0.0, 0.2697], ["Si", 0.75, 0.25, 0.2697], ["Si", 0.5, 0.5, 0.2697], ["Si", 0.75, 0.75, 0.2697], ["Si", 0.125, 0.375, 0.2248], ["Si", 0.375, 0.125, 0.2248], ["Si", 0.125, 0.875, 0.2248], ["Si", 0.375, 0.625, 0.2248], ["Si", 0.625, 0.375, 0.2248], ["Si", 0.875, 0.125, 0.2248], ["Si", 0.625, 0.875, 0.2248], ["Si", 0.875, 0.625, 0.2248], ["Si", 0.0, 0.25, 0.1798], ["Si", 0.25, 0.0, 0.1798], ["Si", 0.0, 0.75, 0.1798], ["Si", 0.25, 0.5, 0.1798], ["Si", 0.5, 0.25, 0.1798], ["Si", 0.75, 0.0, 0.1798], ["Si", 0.5, 0.75, 0.1798], ["Si", 0.75, 0.5, 0.1798], ["Si", 0.125, 0.125, 0.1349], ["Si", 0.375, 0.375, 0.1349], ["Si", 0.125, 0.625, 0.1349], ["Si", 0.375, 0.875, 0.1349], ["Si", 0.625, 0.125, 0.1349], ["Si", 0.875, 0.375, 0.1349], ["Si", 0.625, 0.625, 0.1349], ["Si", 0.875, 0.875, 0.1349], ["Si", 0.996, 0.0017, 0.0899], ["Si", 0.2532, 0.2539, 0.0892], ["Si", 0.9964, 0.5027, 0.0883], ["Si", 0.2468, 0.7583, 0.0909], ["Si", 0.4922, 0.0049, 0.0894], ["Si", 0.7458, 0.2558, 0.0887], ["Si", 0.4986, 0.4973, 0.0896], ["Si", 0.7504, 0.7533, 0.0893], ["Si", 0.1323, 0.3835, 0.0448], ["Si", 0.3766, 0.1347, 0.0411], ["Si", 0.1265, 0.8849, 0.0443], ["Si", 0.3732, 0.6312, 0.0492], ["Si", 0.619, 0.3764, 0.0407], ["Si", 0.8715, 0.1287, 0.0453], ["Si", 0.6205, 0.881, 0.0467], ["Si", 0.8732, 0.6313, 0.0416], ["Si", 0.0235, 0.2363, 0.0048], ["Si", 0.2279, 0.032, 0.9979], ["Si", 0.0164, 0.7481, 0.999], ["Si", 0.2266, 0.5454, 0.0021], ["Si", 0.5103, 0.2414, 0.99], ["Si", 0.7129, 0.0327, 0.0027], ["Si", 0.5205, 0.7279, 0.0054], ["Si", 0.7259, 0.5246, 0.9977], ["N", 0.3876, 0.8712, 0.479], ["Ta", 0.6447, 0.0969, 0.5415], ["N", 0.52, 0.9739, 0.9065], ["O", 0.314, 0.8352, 0.8882], ["O", 0.8653, 0.209, 0.7276], ["O", 0.245, 0.4205, 0.8062], ["O", 0.5963, 0.388, 0.8159], ["O", 0.6462, 0.4151, 0.7238], ["N", 0.4995, 0.0299, 0.5738], ["O", 0.439, 0.4453, 0.4974], ["O", 0.1096, 0.8024, 0.6543], ["N", 0.5093, 0.8318, 0.8283], ["N", 0.4699, 0.789, 0.6288], ["Ta", 0.3385, 0.4196, 0.9073], ["O", 0.2827, 0.7117, 0.7009], ["Ta", 0.6308, 0.794, 0.7805], ["O", 0.4753, 0.0582, 0.6602], ["O", 0.5854, 0.0251, 0.4877], ["Ta", 0.2018, 0.1006, 0.6688], ["O", 0.9391, 0.8268, 0.8119], ["N", 0.1798, 0.3799, 0.8919], ["Ta", 0.077, 0.4093, 0.8417], ["O", 0.15, 0.5631, 0.6216], ["O", 0.4503, 0.7801, 0.9615], ["Ta", 0.915, 0.9669, 0.921], ["Ta", 0.7833, 0.5205, 0.6979], ["Ta", 0.894, 0.0572, 0.6143], ["O", 0.2304, 0.9967, 0.6167], ["O", 0.9275, 0.0739, 0.8078], ["N", 0.3759, 0.5567, 0.8629], ["O", 0.7733, 0.7257, 0.5878], ["Ta", 0.4307, 0.4542, 0.8076], ["Si", 0.5028, 0.4042, 0.7023], ["O", 0.7511, 0.12, 0.6517], ["Si", 0.5809, 0.2803, 0.8539], ["O", 0.7742, 0.4687, 0.9504], ["O", 0.7879, 0.7082, 0.5034], ["Ta", 0.8365, 0.3243, 0.921], ["O", 0.0091, 0.9625, 0.5798], ["Ta", 0.1401, 0.8593, 0.5979], ["N", 0.2853, 0.9777, 0.9483], ["Ta", 0.2157, 0.355, 0.746], ["O", 0.6061, 0.1268, 0.7289], ["Ta", 0.6667, 0.0799, 0.9076], ["O", 0.2966, 0.0554, 0.8603], ["O", 0.061, 0.9771, 0.744], ["O", 0.6352, 0.2441, 0.5825], ["Ta", 0.0025, 0.7327, 0.5027], ["N", 0.6743, 0.2723, 0.8988], ["Ta", 0.0813, 0.5319, 0.5629], ["N", 0.9223, 0.623, 0.6656], ["Ta", 0.0034, 0.1448, 0.7562], ["O", 0.029, 0.102, 0.6526], ["O", 0.4031, 0.2983, 0.5689], ["Ta", 0.1858, 0.8489, 0.7388], ["O", 0.4658, 0.5341, 0.6792], ["O", 0.4585, 0.6191, 0.7848], ["O", 0.9676, 0.823, 0.9552], ["O", 0.1188, 0.6421, 0.9864], ["Si", 0.7005, 0.659, 0.5475], ["O", 0.5718, 0.7373, 0.5448], ["O", 0.3005, 0.2204, 0.6428], ["O", 0.9213, 0.3638, 0.8704], ["Ta", 0.4615, 0.0102, 0.8388], ["Ta", 0.4678, 0.005, 0.7196], ["N", 0.6216, 0.135, 0.973], ["Si", 0.2244, 0.9694, 0.8956], ["O", 0.7062, 0.5124, 0.5592], ["O", 0.2861, 0.81, 0.5656], ["N", 0.1576, 0.1987, 0.7232], ["N", 0.5256, 0.8359, 0.7259], ["O", 0.9443, 0.4431, 0.5784], ["Ta", 0.808, 0.7459, 0.6474], ["N", 0.2872, 0.9768, 0.7086], ["O", 0.6212, 0.6295, 0.9864], ["Ta", 0.7045, 0.2265, 0.6943], ["O", 0.8844, 0.5244, 0.7476], ["Ta", 0.1088, 0.619, 0.6792], ["O", 0.9601, 0.3187, 0.9667], ["N", 0.3994, 0.3771, 0.7445], ["N", 0.6832, 0.6673, 0.6842], ["O", 0.7202, 0.2213, 0.5016], ["O", 0.8739, 0.3696, 0.4655], ["Si", 0.8494, 0.9477, 0.8183], ["O", 0.1169, 0.1058, 0.4661], ["O", 0.8529, 0.9097, 0.6525], ["O", 0.2264, 0.4521, 0.5428], ["N", 0.7825, 0.3876, 0.6517], ["O", 0.7538, 0.674, 0.7925], ["Si", 0.4097, 0.8904, 0.9307], ["O", 0.2828, 0.2596, 0.4957], ["Ta", 0.4548, 0.8527, 0.5702], ["O", 0.615, 0.5997, 0.4674], ["O", 0.7617, 0.9571, 0.9582], ["O", 0.3041, 0.517, 0.9578], ["N", 0.7258, 0.929, 0.7851], ["O", 0.0515, 0.7158, 0.7379], ["Ta", 0.9372, 0.6631, 0.7871], ["O", 0.1663, 0.7476, 0.4843], ["O", 0.8646, 0.1401, 0.9246], ["N", 0.8051, 0.9521, 0.8737], ["Ta", 0.3694, 0.7199, 0.8301], ["O", 0.8797, 0.2164, 0.5868], ["N", 0.0425, 0.7162, 0.5625], ["Ta", 0.4674, 0.1946, 0.6175], ["O", 0.4322, 0.3062, 0.95], ["O", 0.7686, 0.0065, 0.5659], ["Si", 0.3411, 0.3648, 0.5271], ["O", 0.4321, 0.3173, 0.8605], ["O", 0.0576, 0.2912, 0.7916], ["Ta", 0.7833, 0.3644, 0.5906], ["O", 0.9648, 0.9001, 0.4809], ["N", 0.0256, 0.5718, 0.8286], ["O", 0.078, 0.9756, 0.8937], ["N", 0.1447, 0.4743, 0.7108], ["N", 0.5926, 0.1256, 0.8447], ["O", 0.4242, 0.0505, 0.7797], ["N", 0.2515, 0.8013, 0.7941], ["Ta", 0.4618, 0.7104, 0.6829], ["N", 0.5394, 0.2931, 0.6644], ["O", 0.1143, 0.1274, 0.9838], ["N", 0.0143, 0.5534, 0.4981]]}, "structure_after_r2scan": {"lattice_angstrom": [[10.88, 0.0, 0.0], [0.0, 10.88, 0.0], [0.0, 0.0, 30.25]], "sites_fractional": [["Si", 0.0229, 0.0031, 0.4442], ["Si", 0.2234, 0.207, 0.4493], ["Si", 0.9782, 0.4744, 0.4498], ["Si", 0.2828, 0.7916, 0.452], ["Si", 0.4897, 0.9627, 0.4524], ["Si", 0.772, 0.2683, 0.4522], ["Si", 0.5058, 0.5049, 0.4509], ["Si", 0.7241, 0.6995, 0.4499], ["Si", 0.1255, 0.3653, 0.4075], ["Si", 0.3804, 0.1121, 0.4076], ["Si", 0.1435, 0.8793, 0.3996], ["Si", 0.3691, 0.6256, 0.4092], ["Si", 0.6225, 0.3679, 0.4071], ["Si", 0.8729, 0.12, 0.4071], ["Si", 0.6271, 0.859, 0.4067], ["Si", 0.8774, 0.6161, 0.4035], ["Si", 0.9967, 0.247, 0.3605], ["Si", 0.2578, 0.0064, 0.3564], ["Si", 0.0035, 0.7508, 0.3603], ["Si", 0.2479, 0.4982, 0.3622], ["Si", 0.4976, 0.2456, 0.3612], ["Si", 0.7476, 0.9947, 0.3616], ["Si", 0.4965, 0.7432, 0.3605], ["Si", 0.7448, 0.4951, 0.3595], ["Si", 0.125, 0.125, 0.3147], ["Si", 0.375, 0.375, 0.3147], ["Si", 0.125, 0.625, 0.3147], ["Si", 0.375, 0.875, 0.3147], ["Si", 0.625, 0.125, 0.3147], ["Si", 0.875, 0.375, 0.3147], ["Si", 0.625, 0.625, 0.3147], ["Si", 0.875, 0.875, 0.3147], ["Si", 0.0, 0.0, 0.2697], ["Si", 0.25, 0.25, 0.2697], ["Si", 0.0, 0.5, 0.2697], ["Si", 0.25, 0.75, 0.2697], ["Si", 0.5, 0.0, 0.2697], ["Si", 0.75, 0.25, 0.2697], ["Si", 0.5, 0.5, 0.2697], ["Si", 0.75, 0.75, 0.2697], ["Si", 0.125, 0.375, 0.2248], ["Si", 0.375, 0.125, 0.2248], ["Si", 0.125, 0.875, 0.2248], ["Si", 0.375, 0.625, 0.2248], ["Si", 0.625, 0.375, 0.2248], ["Si", 0.875, 0.125, 0.2248], ["Si", 0.625, 0.875, 0.2248], ["Si", 0.875, 0.625, 0.2248], ["Si", 0.0, 0.25, 0.1798], ["Si", 0.25, 0.0, 0.1798], ["Si", 0.0, 0.75, 0.1798], ["Si", 0.25, 0.5, 0.1798], ["Si", 0.5, 0.25, 0.1798], ["Si", 0.75, 0.0, 0.1798], ["Si", 0.5, 0.75, 0.1798], ["Si", 0.75, 0.5, 0.1798], ["Si", 0.125, 0.125, 0.1349], ["Si", 0.375, 0.375, 0.1349], ["Si", 0.125, 0.625, 0.1349], ["Si", 0.375, 0.875, 0.1349], ["Si", 0.625, 0.125, 0.1349], ["Si", 0.875, 0.375, 0.1349], ["Si", 0.625, 0.625, 0.1349], ["Si", 0.875, 0.875, 0.1349], ["Si", 0.9964, 0.0012, 0.0896], ["Si", 0.2531, 0.2537, 0.0889], ["Si", 0.9968, 0.5025, 0.0882], ["Si", 0.2475, 0.7575, 0.0908], ["Si", 0.493, 0.004, 0.0892], ["Si", 0.7462, 0.2548, 0.0885], ["Si", 0.4987, 0.497, 0.0895], ["Si", 0.7508, 0.7526, 0.0891], ["Si", 0.1316, 0.3829, 0.0441], ["Si", 0.3765, 0.1333, 0.0405], ["Si", 0.1267, 0.8835, 0.044], ["Si", 0.3728, 0.6301, 0.0486], ["Si", 0.6189, 0.3751, 0.0404], ["Si", 0.8712, 0.1274, 0.0443], ["Si", 0.6202, 0.8792, 0.0459], ["Si", 0.8735, 0.6306, 0.0411], ["Si", 0.024, 0.2344, 0.0041], ["Si", 0.2277, 0.0295, 0.9977], ["Si", 0.017, 0.7473, 0.9987], ["Si", 0.2259, 0.5447, 0.0015], ["Si", 0.5098, 0.241, 0.9899], ["Si", 0.7129, 0.0307, 0.0019], ["Si", 0.5203, 0.726, 0.0045], ["Si", 0.7258, 0.5233, 0.998], ["N", 0.3915, 0.8713, 0.481], ["Ta", 0.6484, 0.0992, 0.5399], ["N", 0.5199, 0.9715, 0.9048], ["O", 0.3163, 0.8358, 0.886], ["O", 0.8659, 0.2108, 0.7256], ["O", 0.2479, 0.417, 0.8036], ["O", 0.5975, 0.3822, 0.8138], ["O", 0.648, 0.4178, 0.721], ["N", 0.4999, 0.0332, 0.5721], ["O", 0.4415, 0.4471, 0.4958], ["O", 0.1068, 0.8042, 0.6531], ["N", 0.511, 0.829, 0.826], ["N", 0.4665, 0.7906, 0.625], ["Ta", 0.3404, 0.4198, 0.9066], ["O", 0.2821, 0.7136, 0.6981], ["Ta", 0.632, 0.7926, 0.7776], ["O", 0.4708, 0.0623, 0.6583], ["O", 0.5889, 0.0243, 0.4873], ["Ta", 0.2045, 0.1032, 0.6659], ["O", 0.9405, 0.8258, 0.81], ["N", 0.1821, 0.3795, 0.8899], ["Ta", 0.0789, 0.4082, 0.8401], ["O", 0.1558, 0.5681, 0.6191], ["O", 0.4495, 0.7767, 0.9602], ["Ta", 0.916, 0.9661, 0.9199], ["Ta", 0.7866, 0.5218, 0.6956], ["Ta", 0.8965, 0.0596, 0.6114], ["O", 0.2333, 0.996, 0.6157], ["O", 0.9264, 0.0729, 0.8058], ["N", 0.3784, 0.5539, 0.861], ["O", 0.7734, 0.7239, 0.587], ["Ta", 0.433, 0.4506, 0.8058], ["Si", 0.5049, 0.4063, 0.6994], ["O", 0.7543, 0.1224, 0.6496], ["Si", 0.5823, 0.2773, 0.8528], ["O", 0.7749, 0.4655, 0.9506], ["O", 0.7881, 0.7113, 0.5022], ["Ta", 0.8391, 0.3244, 0.92], ["O", 0.0143, 0.9658, 0.5773], ["Ta", 0.1405, 0.8588, 0.5964], ["N", 0.2856, 0.9756, 0.9474], ["Ta", 0.2185, 0.3539, 0.7433], ["O", 0.6067, 0.1267, 0.7258], ["Ta", 0.6663, 0.0785, 0.9076], ["O", 0.2964, 0.0562, 0.8588], ["O", 0.0613, 0.9776, 0.7421], ["O", 0.6353, 0.2447, 0.5811], ["Ta", 0.0033, 0.737, 0.5017], ["N", 0.6768, 0.2704, 0.8974], ["Ta", 0.0819, 0.5331, 0.5605], ["N", 0.9257, 0.6207, 0.6628], ["Ta", 0.0033, 0.1459, 0.7548], ["O", 0.0325, 0.1071, 0.6491], ["O", 0.4037, 0.3028, 0.5673], ["Ta", 0.1864, 0.8502, 0.7366], ["O", 0.4687, 0.5374, 0.6767], ["O", 0.4572, 0.6159, 0.7837], ["O", 0.9674, 0.8226, 0.9548], ["O", 0.1189, 0.6415, 0.9849], ["Si", 0.7012, 0.6607, 0.5457], ["O", 0.5721, 0.7372, 0.543], ["O", 0.2995, 0.2269, 0.6407], ["O", 0.924, 0.3672, 0.8696], ["Ta", 0.4606, 0.007, 0.8381], ["Ta", 0.4684, 0.0058, 0.7177], ["N", 0.6209, 0.1336, 0.9723], ["Si", 0.2257, 0.9704, 0.8946], ["O", 0.7079, 0.5133, 0.5563], ["O", 0.2848, 0.8119, 0.5633], ["N", 0.1578, 0.1978, 0.7217], ["N", 0.5252, 0.8363, 0.7229], ["O", 0.9465, 0.4435, 0.5768], ["Ta", 0.8141, 0.7483, 0.6457], ["N", 0.2873, 0.9789, 0.7068], ["O", 0.6209, 0.6273, 0.9854], ["Ta", 0.7065, 0.2281, 0.6921], ["O", 0.8876, 0.5241, 0.7452], ["Ta", 0.111, 0.6184, 0.6762], ["O", 0.9646, 0.3152, 0.9644], ["N", 0.4017, 0.3779, 0.7418], ["N", 0.6902, 0.6709, 0.6828], ["O", 0.7219, 0.2249, 0.5006], ["O", 0.8755, 0.3723, 0.4651], ["Si", 0.8503, 0.946, 0.8169], ["O", 0.1178, 0.1072, 0.4657], ["O", 0.8573, 0.9135, 0.6499], ["O", 0.2274, 0.4547, 0.5404], ["N", 0.7831, 0.3891, 0.6487], ["O", 0.7555, 0.6738, 0.7897], ["Si", 0.4102, 0.8888, 0.93], ["O", 0.2859, 0.2597, 0.4943], ["Ta", 0.453, 0.8556, 0.5653], ["O", 0.6178, 0.6004, 0.4658], ["O", 0.7601, 0.9575, 0.9562], ["O", 0.3037, 0.5161, 0.9568], ["N", 0.7258, 0.9272, 0.7837], ["O", 0.0532, 0.7149, 0.736], ["Ta", 0.9405, 0.6626, 0.7846], ["O", 0.1679, 0.7518, 0.4844], ["O", 0.865, 0.1391, 0.9236], ["N", 0.8068, 0.9507, 0.8723], ["Ta", 0.3705, 0.7195, 0.8285], ["O", 0.8807, 0.2175, 0.5835], ["N", 0.0424, 0.7177, 0.5617], ["Ta", 0.4661, 0.1973, 0.6149], ["O", 0.4338, 0.3049, 0.9491], ["O", 0.7711, 0.0059, 0.5644], ["Si", 0.3423, 0.3674, 0.5249], ["O", 0.4335, 0.3166, 0.8594], ["O", 0.0591, 0.2899, 0.79], ["Ta", 0.7836, 0.366, 0.5875], ["O", 0.9638, 0.9027, 0.4793], ["N", 0.0323, 0.571, 0.8253], ["O", 0.079, 0.9748, 0.8924], ["N", 0.1479, 0.4743, 0.7081], ["N", 0.5912, 0.1229, 0.844], ["O", 0.4273, 0.0471, 0.7783], ["N", 0.2567, 0.8046, 0.7914], ["Ta", 0.4606, 0.7134, 0.6793], ["N", 0.5412, 0.2945, 0.6621], ["O", 0.1151, 0.1256, 0.983], ["N", 0.0161, 0.5577, 0.4964]]}, "definitions": "The barrier for holes is the channel's valence edge less the insulator's, and that for electrons is the insulator's conduction edge less the channel's. By our own rule, the glass's valence edge passes over one filled level for every 20 anions, which in oxides usually puts it 0.2 to 0.7 eV under the highest, and with nitrogen can put it further. Its conduction edge passes over up to as many empty levels that are spread over fewer than ten atoms.", "run_times": ["r²SCAN and HSE06 on the channel's crystal in our DFT code (8 atoms): 26 s on 16 vCPUs (Intel Xeon).", "melt, quench and vibrations of the glass with PET-MAD, 6 runs (108 atoms): 2,252 to 3,412 s each on 4 vCPUs (AMD EPYC).", "r²SCAN relaxation of the glass in our DFT code, 6 runs (108 atoms): 176 to 829 s each on 16 vCPUs (AMD EPYC, Intel Xeon).", "levels of the glass in our DFT code, once with HSE06 and twice with dielectric-dependent PBE0, 6 runs (108 atoms): 204 to 554 s each on 16 vCPUs (AMD EPYC, Intel Xeon).", "melt and quench of the insulator on the channel with PET-MAD, 10 runs (210 atoms): 509 to 2,098 s each on 16 vCPUs (AMD EPYC, Intel Xeon).", "r²SCAN relaxation of the stack in our DFT code, 10 runs (210 atoms): 79 to 301 s each on 16 vCPUs (AMD EPYC, Intel Xeon)."]}